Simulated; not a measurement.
{"formula": "BiInS2", "space_group": "C2/m", "property": "Seebeck coefficient against doping and temperature", "of": {"carriers": "holes"}, "method": {"name": "Boltzmann equation at a constant relaxation time, on HSE06's bands with spin–orbit coupling, as our own script fitted them to its levels and r²SCAN's", "program": "The DFT code and BoltzTraP2 26.3.1", "known_error": "In our tests on five undoped semimetals at 300 K, it had the wrong sign in two, and missed the measured coefficients by 8 to 79 μV/K, while it gave another, Fe₂VAl, a false gap of about 1 eV. In later tests with the DFT code on ScAs and WSi₂, whose bands overlap by over 1 eV, it had the right signs, and missed their small coefficients by up to 7 μV/K. Our only test on a doped crystal whose bands overlap by over 0.1 eV in r²SCAN was Cu₃SbSe₄, which is really a semiconductor, and there it missed measured coefficients by up to 370 μV/K. Our checks add no k-points between the lines that a note describes, so a value can occasionally be off by several times what they show, above all where many bands cross near an edge, as in a supercell."}, "notes": ["Each mass is that of one parabolic band with as many holes and the same conductivity or Seebeck coefficient. Those are of the holes alone, and count the undoped crystal's own among them.", "While one sign of carrier conducts, the coefficient depends on how the relaxation time changes with energy, and not on its length. The second set of values has scattering in proportion to the density of states, which in doped crystals missed measurements by more, nearly always falling short, and sometimes had the wrong sign. Among undoped semimetals it had the measured sign in CoSi, NbP, NbAs, TaAs and ScAs, but on r²SCAN's bands not in Fe₂VAl.", "Doping only moves the Fermi level in the static crystal's bands, which is crude at 10²¹ per cm³. Phonon drag and polarons are left out, and whether the crystal can be so doped or so heated isn't calculated."], "caution": "Some of these results are doubtful; see the notes after them.", "structure": {"cell": {"a": 16.721, "b": 3.987, "c": 6.389, "beta": 91.21}, "sites": [["Bi", "4i", 0.2466, 0, 0.6823], ["In", "2a", 0, 0, 0], ["In", "2d", 0, 0.5, 0.5], ["S", "4i", 0.0852, 0, 0.6631], ["S", "4i", 0.4156, 0, 0.828]], "relaxed_in": "r²SCAN+rVV10", "starting_structure": "a calculated one from the Alexandria database"}, "values": {"net_doping_per_cm3": [1e+18, 1e+19, 1e+20, 1e+21], "seebeck_coefficient_microvolt_per_K": {"300 K": [16, 16, 18, 8], "600 K": [26, 27, 32, 15], "900 K": [23, 25, 35, 21]}, "seebeck_coefficient_with_scattering_by_density_of_states_microvolt_per_K": {"300 K": [-4, -5, -7, 16], "600 K": [1, 0, -3, 24], "900 K": [12, 12, 9, 29]}, "seebeck_coefficient_by_axis_microvolt_per_K": {"best conducting": {"300 K": [36, 36, 32, 9], "600 K": [68, 68, 62, 17], "900 K": [80, 80, 79, 25]}, "second": {"300 K": [-31, -31, -33, -21], "600 K": [-59, -59, -63, -43], "900 K": [-84, -85, -89, -72]}, "third": {"300 K": [-10, -10, -13, null], "600 K": [-33, -33, -32, null], "900 K": [-84, -83, -74, null]}}, "conductivity_over_relaxation_time_1e18_per_ohm_m_s": {"300 K": [30, 30, 34, 71], "600 K": [31, 31, 34, 70], "900 K": [33, 33, 36, 69]}, "conductivity_over_relaxation_time_by_axis_1e18_per_ohm_m_s": {"best conducting": {"300 K": [59, 61, 78, 210], "600 K": [60, 61, 77, 200], "900 K": [65, 66, 79, 200]}, "second": {"300 K": [22, 22, 17, 4.4], "600 K": [24, 23, 19, 4.6], "900 K": [25, 25, 21, 5.1]}, "third": {"300 K": [8.1, 8.0, 7.4, null], "600 K": [8.3, 8.2, 7.5, null], "900 K": [9.2, 9.0, 8.0, null]}}, "undoped_seebeck_coefficient_microvolt_per_K": {"300 K": 15, "600 K": 26, "900 K": 23}, "undoped_seebeck_coefficient_with_scattering_by_density_of_states_microvolt_per_K": {"300 K": -4, "600 K": 1, "900 K": 12}, "undoped_seebeck_coefficient_by_axis_microvolt_per_K": {"best conducting": {"300 K": 36, "600 K": 68, "900 K": 80}, "second": {"300 K": -31, "600 K": -59, "900 K": -84}, "third": {"300 K": -10, "600 K": -33, "900 K": -84}}, "undoped_conductivity_over_relaxation_time_1e18_per_ohm_m_s": {"300 K": 30, "600 K": 31, "900 K": 33}, "undoped_conductivity_over_relaxation_time_by_axis_1e18_per_ohm_m_s": {"best conducting": {"300 K": 59, "600 K": 60, "900 K": 65}, "second": {"300 K": 22, "600 K": 24, "900 K": 25}, "third": {"300 K": 8.1, "600 K": 8.3, "900 K": 9.2}}, "undoped_carriers_of_each_sign_per_cm3": {"300 K": 9.4e+19, "600 K": 1.1e+20, "900 K": 1.4e+20}, "fermi_level_below_the_valence_band_top_eV": {"300 K": [0.22, 0.22, 0.27, 0.62], "600 K": [0.21, 0.21, 0.27, 0.62], "900 K": [0.21, 0.21, 0.26, 0.62]}, "conductivity_mass_in_electron_masses": {"300 K": [0.14, 0.15, 0.18, 0.4], "600 K": [0.16, 0.17, 0.2, 0.4], "900 K": [0.2, 0.2, 0.22, 0.42]}, "seebeck_mass_in_electron_masses": {"300 K": [0.31, 0.31, 0.36, 0.27], "600 K": [0.35, 0.35, 0.38, 0.27], "900 K": [0.38, 0.38, 0.4, 0.27]}, "highest_power_factor_over_relaxation_time_1e10_W_per_m_K2_s": {"300 K": 1.8, "600 K": 5.4, "900 K": 8.4}, "doping_at_that_power_factor_per_cm3": {"300 K": 4e+20, "600 K": 4e+20, "900 K": 4e+20}, "seebeck_coefficient_at_that_power_factor_microvolt_per_K": {"300 K": 20, "600 K": 34, "900 K": 42}, "overlap_of_these_bands_eV": 0.58}, "ground_state": {"method": "r²SCAN+rVV10", "program": "dft", "energy_above_hull_meV_per_atom": 32, "magnetic_order": "none"}, "notes_on_the_results": {"notes": ["The bands are r²SCAN's, corrected by a fit to HSE06's own levels at 64 k-points. Near the edges the fit misses a point that is left out of it by about 12 meV, on average.", "The bands have an overlap of 0.58 eV, against an overlap of 0.52 eV in r²SCAN with spin–orbit coupling. A narrow gap or an overlap can change much with the method, and these results with it. HSE06 was made self-consistent on a thin k-mesh, which can widen a narrow gap by about 0.05 eV.", "Within 0.3 eV of their top, the valence bands have maxima at the zone-boundary point k = (0, 0, 0.5) (one valley). Here k is in the reciprocal axes of the conventional cell. Valleys with a barrier of under 15 meV between them count as one. Where two bands cross, the interpolation can make the crossing look like a valley.", "The sums count the calculated bands' states within 1.2 eV of the band edges, with BoltzTraP2's limit on the Fermi function's argument (fd._FD_XMAX) set to 60. For the second set, our script finds the mean squared velocity at each energy in bins of 0.005 meV, on up to eight randomly shifted k-meshes.", "BoltzTraP2 interpolated the bands from 1,474 k-points that symmetry leaves distinct, and misses further points near the edges by about 1 meV. The crystal's lattice planes lie up to 8.4 Å apart, so each k-point near a band edge was put on a line of 16 across the zone, at right angles to those planes. As a check, the sums were repeated with lines of half as many, and with a Fourier series that is smoother from one line to the next, and on a coarser mesh of the interpolated bands, each time with other random shifts. That changes the given tables of Seebeck coefficients and conductivities by 2% or less, with a coefficient's size taken as at least 86 μV/K and at most 500. The values along an axis are null wherever it conducts under 2% as well as the best, since the fit's errors of a few meV can exceed the bands' own dispersion along it.", "If the real crystal has a gap, even HSE06 may leave it too narrow or closed, since the structure was relaxed without one, which can move the bonds that set it.", "The undoped crystal's own electrons and holes change the coefficient by 10 μV/K or more up to 10²⁰ per cm³ at 300 K, up to 10²⁰ at 600 K and up to 10²⁰ at 900 K, and the second set's often at heavier doping and lower temperature too. Those values hang on the overlap, and on giving electrons and holes the same relaxation time.", "The undoped values hang on the overlap, and the coefficient above all on the assumption that electrons and holes have the same relaxation time. At 300 K the two sets disagree even in its sign, so the bands alone don't settle it.", "The values without an axis are for grains of all orientations side by side. In so low a symmetry the axes are the conductivity's principal ones, which are found anew at each doping and temperature. It can conduct under 5% as well along the second and along the third as it does at best, so the coefficient there is of little use, and a few carriers of the other sign can set it.", "The highest power factor is sought among the dopings of 10¹⁷ to 10²¹ per cm³ that give the coefficient the carriers' own sign, and leave the Fermi level within 0.5 eV of the overlap. At 300, 600 and 900 K its coefficient is under 100 μV/K in size, so the carriers' own conduction of heat would leave a poor thermoelectric.", "The remaining notes are on the crystal's structure and ground state.", "Spin–orbit coupling takes the ground state's density of states at the Fermi level from 0.03 to 0.06 per eV per atom."]}, "run_times": {"this_property": ["r²SCAN single point (8 atoms, 48 k-points): 7 s on 4 vCPUs (AMD EPYC).", "r²SCAN single point (8 atoms, 450 k-points): 12 s on 16 vCPUs (AMD EPYC).", "r²SCAN single point with band energies (8 atoms, 240 k-points, bands at 264 k-points): 15 s on 16 vCPUs (AMD EPYC).", "r²SCAN single point with band energies (8 atoms, 240 k-points, bands at 20 k-points): 17 s on 4 vCPUs (AMD EPYC).", "r²SCAN+SOC single point with band energies, 14 runs (8 atoms, 288 k-points): from 15 s (bands at 19 k-points) to 2.4 min (bands at 168 k-points) on 16 vCPUs, summing to 12 min.", "Gaussian-process model of a hybrid's correction to the bands, 4 runs: 1 s each on 4 vCPUs (AMD EPYC), summing to 4 s.", "HSE06+SOC single point with band energies, 3 runs (8 atoms, 25 k-points, light settings): from 8.2 min to 9.6 min (both of those: bands at 17 k-points) on 16 vCPUs (AMD EPYC), summing to 27 min.", "BoltzTraP2, band interpolation and Boltzmann transport, 2 runs (8 atoms, 4 bands, 1,474 irreducible k-points): 69 to 85 s each on 16 vCPUs (AMD EPYC).", "BoltzTraP2, band interpolation and Boltzmann transport, 2 runs (8 atoms, 4 bands): 40 s (1,474 irreducible k-points) and 68 s (1,254 irreducible k-points) on 4 vCPUs (AMD EPYC).", "BoltzTraP2, band interpolation and search for valleys (8 atoms, 4 bands, 642 irreducible k-points): 20 s on 4 vCPUs (AMD EPYC).", "Together these used 12 vCPU-hours."]}}